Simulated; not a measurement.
{"formula": "Tb3Ga5O12", "space_group": "Ia-3d", "property": "refractive index and optical absorption", "method": {"name": "r²SCAN by independent particles, moved to HSE06's gap, without excitons, local fields, phonons or spin–orbit coupling", "program": "our DFT code", "known_error": "We have no test with 4f electrons held in the core, and in our tests on 54 other crystals with direct gaps over 1.2 eV, it missed the refractive index measured below the gap by 3% on average."}, "notes": ["The 4f electrons of Tb are held in the core, so every transition from or to them is missing, and the real crystal can absorb light below these onsets.", "The remaining notes are on the crystal's structure and ground state.", "Tb is calculated as trivalent, with its 4f electrons held in the core, so their moment and levels are left out. Its PAW file is pslibrary's, regenerated with an added f projector that was set by agreement with VASP.", "Tb's filled 4f level can really lie above the anions' bands, and narrow the gap greatly.", "The gap in r²SCAN is usually too narrow, unless a real 4f level lies inside it."], "structure": {"cell": {"a": 12.304}, "sites": [["Tb", "24c", 0.125, 0, 0.25], ["Ga", "16a", 0, 0, 0], ["Ga", "24d", 0.375, 0, 0.25], ["O", "96h", 0.028, 0.0551, 0.6497]], "relaxed_in": "r²SCAN", "starting_structure": "a calculated one from the Materials Project"}, "values": {"refractive_index_at_long_wavelengths": 1.9, "electronic_permittivity": 3.61, "refractive_index_at_589_nm": 1.93, "abbe_number": 49, "onset_of_direct_absorption_at_1_per_μm_eV": 5.26, "onset_above_band_gap_eV": 0.0, "onset_of_direct_absorption_at_10_per_μm_eV": 6.09, "direct_absorption_at_589_nm_per_μm": 0, "efficiency_of_an_ideal_solar_cell_0.5_μm_thick_by_direct_absorption_percent": 0.0}, "measured": ["Measured: refractive index 1.989 (single crystal, at 500 nm, 300 K).", "Measured: refractive index 1.981 (single crystal, at 570 nm, 300 K).", "Measured: refractive index 1.954 (single crystal, at 1060 nm, 300 K)."], "ground_state": {"method": "r²SCAN", "program": "our DFT code", "energy_above_hull_meV_per_atom": 0, "magnetic_order_without_4f_moments": "none"}, "notes_on_the_results": {"notes": ["Every transition is moved up by 1.09 eV, which makes the least direct gap 5.25 eV, as in HSE06. That is also its band gap.", "The transition across r²SCAN's least direct gap, at Γ, is allowed: its Kane energy 2|p|²/m is 6.75 eV, as a mean over polarisations. That is summed over the 3 transitions within about 0.03 eV of the lowest.", "Up to 12 eV, the mean ε₂, smoothed by 0.1 eV, has peaks of 5.4 at 8.9 eV and 5.5 at 10.7 eV.", "The onsets share the error of HSE06's gap. In our tests on crystals other than halides to which it gave 4 to 6 eV, HSE06 missed 14 measured band gaps by 0.4 eV on average, nearly always too narrow, and 28 edges of absorption by as much, either way."]}, "run_times": {"this_property": ["Our DFT code, HSE06 single point with band energies (80 atoms, 2×2×2 k-mesh, bands at 1 k-point): 6.1 min on 32 vCPUs (Intel Xeon).", "Our DFT code, r²SCAN single point with independent-particle optics (80 atoms, 3×3×3 k-mesh, 612 bands, k·p interpolation between the k-points): 2.1 min on 16 vCPUs (Intel Xeon).", "Our DFT code, r²SCAN single point with independent-particle optics (80 atoms, 3×3×3 k-mesh, 1 k-point for the optics, 187 empty bands): 74 s on 16 vCPUs (Intel Xeon).", "Together these used 4.1 vCPU-hours."]}}